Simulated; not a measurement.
{"formula": "Ba4Te3Se", "space_group": "Cmmm", "property": "lattice thermal conductivity", "of": {"temperature_K": 600}, "method": {"name": "the phonons' Boltzmann equation with three-phonon, four-phonon and isotope scattering, and wave-like tunnelling between branches, on forces from r²SCAN+rVV10", "program": "The DFT code, phono3py 4.13 and FourPhonon 1.3, with our own scripts for the force constants", "known_error": "In our test of r²SCAN near 300 K on 44 crystals that are bonded in three dimensions, it lay typically 13% above single crystals' measured values and 50% above polycrystals', and one in ten was off by a factor of 2."}, "notes": ["Te and Se are ordered here on sites with like surroundings, over which a real sample may mix them at random. The conductivity is the ordered model's. Scattering by disorder is left out, so the disordered alloy's may be several times lower, above all where it mixes unlike masses.", "The conductivity is a mean over directions, for the perfect lattice as it is at 0 K, whether or not that survives to this temperature.", "The force constants were fitted to the forces in 140 randomly displaced supercells, with Born charges found by perturbation theory with r²SCAN.", "The strongest bonds set the cubic forces' share, which says little of a loosely held atom.", "The carriers' medians are weighted by the heat that each mode carries, and that of the free path needn't be the product of the other two. These medians follow whichever modes still carry the heat, so more scattering can raise them.", "Branches are counted from the lowest at each wavevector.", "The phonons' mesh has 1,530 wavevectors, and a listed mode's share of the heat is that of all its equivalent wavevectors together. The modes nearest Γ also stand for the longer waves that the mesh misses, so their shares, and those of the lowest frequencies, depend on the mesh. The four-phonon rates are sampled at random, so the lifetime and share of a mode that is scattered mostly that way can be far off.", "Tunnelling between branches is in the conductivity, and is left out of the shares of the heat and of the medians.", "An element's sites are numbered in the order in which the structure lists them.", "Wavevectors q are in the reciprocal axes of the conventional cell. After ≡ comes the shortest equivalent one.", "The values leave out spin–orbit coupling.", "The remaining notes are on the crystal's structure and ground state.", "The gap in r²SCAN+rVV10 is typically 20 to 30% too narrow, by our tests.", "With spin–orbit coupling a gap in r²SCAN+rVV10 is usually too narrow, so it needn't be nearer the real one than the gap without."], "structure": {"cell": {"a": 9.788, "b": 13.833, "c": 4.888}, "sites": [["Ba", "4g", 0.2403, 0, 0], ["Ba", "4j", 0, 0.2448, 0.5], ["Te", "2c", 0.5, 0, 0.5], ["Te", "4e", 0.25, 0.25, 0], ["Se", "2d", 0, 0, 0.5]], "relaxed_in": "r²SCAN+rVV10", "starting_structure": "a calculated one from the Alexandria database"}, "values": {"conductivity_W_per_m_K": 2.2, "conductivity_by_axis_W_per_m_K": {"a": 2.2, "b": 2.0, "c": 2.4}, "isotopically_pure_conductivity_W_per_m_K": 2.2, "conductivity_in_100_nm_grains_W_per_m_K": 1.7, "conductivity_by_axis_within_one_100_nm_grain_W_per_m_K": {"a": 1.8, "b": 1.6, "c": 1.8}, "frequency_below_which_heat_is_carried_in_100_nm_grains_cm-1": {"50%": 47, "90%": 82}, "percent_of_heat_by_the_lowest_three_branches_in_100_nm_grains": 54, "lattice_thermal_diffusivity_mm2_per_s": 2.2, "isochoric_heat_capacity_MJ_per_m3_K": 1.0, "heat_carriers": {"median_free_path_nm": 15, "median_speed_km_per_s": 1.6, "median_lifetime_ps": 7.7, "percent_of_heat_capacity_that_carries_half_the_heat": 4.4}, "frequency_below_which_heat_is_carried_cm-1": {"50%": 41, "90%": 78}, "percent_of_heat_by_frequency_cm-1": {"0 to 10": 9, "10 to 20": 12, "20 to 30": 14, "30 to 40": 14, "40 to 50": 15, "50 to 60": 10, "60 to 70": 8, "70 to 80": 9, "80 to 90": 4, "over 90": 5}, "percent_of_heat_by_branch": {"1": 31, "2": 19, "3": 14, "4": 5, "5": 4, "6": 3, "7 to 24": 25}, "modes_that_carry_the_most_heat": [{"branch": 1, "at": "q = (1/9, 1/5, 1/17)", "equivalent_wavevectors": 8, "frequency_cm-1": 12, "speed_km_per_s": 1.6, "lifetime_ps": 180, "percent_of_heat": 2.0}, {"branch": 2, "at": "q = (0, 1/5, 0)", "equivalent_wavevectors": 2, "frequency_cm-1": 8, "speed_km_per_s": 1.6, "lifetime_ps": 380, "percent_of_heat": 1.6}, {"branch": 1, "at": "q = (0, 1/5, 0)", "equivalent_wavevectors": 2, "frequency_cm-1": 8, "speed_km_per_s": 1.5, "lifetime_ps": 360, "percent_of_heat": 1.5}, {"branch": 1, "at": "q = (0, 0, 1/17)", "equivalent_wavevectors": 2, "frequency_cm-1": 6, "speed_km_per_s": 1.6, "lifetime_ps": 420, "percent_of_heat": 1.5}, {"branch": 1, "at": "q = (1/9, 0, 1/17)", "equivalent_wavevectors": 4, "frequency_cm-1": 9, "speed_km_per_s": 1.5, "lifetime_ps": 260, "percent_of_heat": 1.5}, {"branch": 2, "at": "q = (1/9, 0, 1/17)", "equivalent_wavevectors": 4, "frequency_cm-1": 9, "speed_km_per_s": 1.6, "lifetime_ps": 220, "percent_of_heat": 1.3}, {"branch": 1, "at": "q = (1/9, 0, 0)", "equivalent_wavevectors": 2, "frequency_cm-1": 6, "speed_km_per_s": 1.5, "lifetime_ps": 400, "percent_of_heat": 1.2}, {"branch": 1, "at": "q = (1/9, 2/5, 1/17)", "equivalent_wavevectors": 8, "frequency_cm-1": 17, "speed_km_per_s": 1.5, "lifetime_ps": 92, "percent_of_heat": 0.8}], "heat_capacity_weighted_anharmonic_linewidth_percent_of_frequency": 3.2, "that_linewidth_without_four_phonon_scattering_percent": 1.3, "cubic_forces_at_classical_thermal_displacements_percent_of_harmonic": 28, "four_phonon_percent_of_heat_carrying_phonons_scattering": 22, "tunnelling_percent_of_conductivity": 9}, "ground_state": {"method": "r²SCAN+rVV10", "program": "dft", "energy_above_hull_meV_per_atom": 15, "magnetic_order": "none"}, "notes_on_the_results": {"notes": ["The conductivity would be 43% higher without four-phonon scattering, and 1% lower in the relaxation-time approximation.", "Our own correction for the longest sound waves, which phono3py's mesh samples poorly, gives 5% of the conductivity.", "The grains' walls are taken to scatter every phonon. The conductivity in grains includes 0.20 W/(m K) of tunnelling, which was calculated again with the walls' scattering added to the modes' widths. The values by axis within one grain include tunnelling.", "Tunnelling isn't calculated again for the mean values without four-phonon scattering and with one isotope of each element, but is held at 0.20 W/(m K).", "By the fitted force constants, the lowest optical mode at Γ is 44 cm⁻¹, moving the atoms mostly along a, with 53% of its kinetic energy on Ba (31% on Ba1 and 21% on Ba2) and 42% on Te (26% on Te2 and 15% on Te1); and the lowest mode of the waves that double the cell, at the zone-boundary point q = (1, 0, 0) ≡ (0, 1, 0), is 31 cm⁻¹, moving the atoms mostly along a, with 50% of its kinetic energy on Te (50% on Te2) and 50% on Ba (50% on Ba2). Under 40 cm⁻¹ the fit can be off by tens of cm⁻¹, and can hide a weak instability. A mode can be low because its atoms are heavy, so these shares needn't show which atom is held most loosely.", "A separate calculation of its harmonic spectrum, by frozen waves, found no imaginary mode at its own wavevectors."]}, "run_times": {"this_property": ["Drawing of randomly displaced supercells: 1 s on 4 vCPUs (AMD EPYC).", "r²SCAN+rVV10 single point, 110 runs: from 7 s (24 atoms, 8 k-points) to 21 s (40 atoms, 9 k-points) on 16 vCPUs (AMD EPYC), summing to 21 min.", "r²SCAN+rVV10 single point, 34 runs (32 atoms, 4 k-points): 21 to 35 s each on 4 vCPUs (AMD EPYC), summing to 16 min.", "r²SCAN DFPT permittivity and Born charges with their ground state (8 atoms, 54 k-points, further k-points of its own for the field's response): 28 s on 16 vCPUs (AMD EPYC).", "phono3py and FourPhonon, phonon Boltzmann transport with three-phonon scattering and randomly sampled four-phonon processes, after a fit of force constants to given forces (8 atoms, 1,530 three-phonon q-points): 5.0 min on 16 vCPUs (AMD EPYC).", "Together these used 8.1 vCPU-hours."]}}